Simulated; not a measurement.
{"formula": "Na5UO5", "space_group": "C2/m", "property": "Bader charges", "method": {"name": "r²SCAN+U (U = 1 eV on uranium), with Bader's analysis of the density", "program": "our DFT code", "known_error": "In our tests on over 100 crystals, our DFT code's and VASP's mean charges of an element differed by 0.01 e in the median, and by about 0.3 e at most, in perchlorates, where our DFT code's match a calculation with all the electrons."}, "notes": ["A Bader charge is not an oxidation state: in a salt it's usually smaller, and in an alloy it also counts how the atoms share the space.", "Our own script averages the atoms' charges, and gives any maximum of the density on a bond between two like atoms of a non-metal or metalloid to those atoms.", "The values leave out spin–orbit coupling.", "The remaining notes are on the crystal's structure and ground state.", "The ground state's moments on uranium are the spins alone, without the orbital moments that spin–orbit coupling brings. The real moments on uranium, and their order, may be quite different, or they may vanish.", "In our tests on UO₂, CeO₂ and CeF₃, the gap in r²SCAN+U was about 1 to 3 eV too narrow (against the measured gaps in Chen and Kaltsoyannis, J. Phys. Chem. C 126, 11426, 2022; Lukens et al., Chemical Science, 2023; and Itoh et al., Journal of Luminescence, 2009).", "With spin–orbit coupling a gap in r²SCAN+U is usually too narrow, so it needn't be nearer the real one than the gap without.", "r²SCAN+U can choose the wrong magnetic order, or give one to a crystal that really has none."], "values": {"mean_charges_e": {"Na": 0.85, "U": 2.72, "O": -1.4}, "mean_basin_volumes_Å3": {"Na": 8.9, "U": 15.8, "O": 18.5}}, "structure": {"cell": {"a": 10.987, "b": 4.58, "c": 6.575, "beta": 108.68}, "sites": [["Na", "2a", 0, 0, 0], ["Na", "4i", 0.298, 0, 0.167], ["Na", "4i", 0.3189, 0, 0.6436], ["U", "2c", 0, 0, 0.5], ["O", "2d", 0, 0.5, 0.5], ["O", "4i", 0.1386, 0, 0.3371], ["O", "4i", 0.1499, 0, 0.8045]], "relaxed_in": "r²SCAN+U (U = 1 eV on uranium)", "starting_structure": "a calculated one from the Alexandria database"}, "ground_state": {"method": "r²SCAN+U", "program": "our DFT code", "energy_above_hull_meV_per_atom": 0, "magnetic_order": "antiferromagnetic"}, "notes_on_the_results": {"notes": ["The basins leave out 2% of the cell, where the density is under 0.001 electrons per bohr³."]}, "run_times": {"this_property": ["Our DFT code, r²SCAN+U single point with Bader charges (22 atoms, 144 k-points, spin-polarised): 53 s on 16 vCPUs (AMD EPYC)."]}}